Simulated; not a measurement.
{"formula": "BaCuScTe2Se", "space_group": "Cmcm", "property": "point defect", "of": {"defect": "Te vacancy"}, "method": {"name": "HSE06 supercell at one k-point, with the atoms held where r²SCAN+rVV10 left them after a search in PBEsol, and corrected for its size", "program": "VASP 6.6.1, with our DFT code for the band gap and the permittivities, our DFT code for the step to the valence-band top, and pydefect 0.10.1 for the correction", "known_error": "Seven anion vacancies' levels were 0.5 eV from measured ones on average. Any check of this hybrid's levels against measurement, here or in the notes, used r²SCAN's step from the supercell's highest filled level to the valence-band top. None was repeated with the hybrid's own step, which is used here. That step is calculated in our DFT code, and is taken to be the same in VASP."}, "notes": ["Charges from +2 to 0 were calculated, in a supercell of 48 atoms whose images lie 9.6 Å apart. There, at one mean-value k-point, away from Γ, VASP relaxed six defect structures with PBEsol, and then, with r²SCAN+rVV10, the best at each charge that the defect held. A relaxation stops, often at its first step in the second functional, once it is predicted to gain under 4 meV more in the first or 8 meV in the second, and that gain is counted. One that runs out of steps may have up to 50 meV left. The size correction (after Kumagai and Oba) uses a static permittivity of 15 to 25 by axis.", "Only the nearest neighbours are listed, so longer bonds may be left out.", "The remaining notes are on the crystal's structure and ground state.", "r²SCAN+rVV10 puts Cu's and Ag's filled d levels too high, so such a compound's gap is typically 0.6 to 1.1 eV too narrow, and can close.", "With spin–orbit coupling a gap in r²SCAN+rVV10 is usually too narrow, so it needn't be nearer the real one than the gap without."], "caution": "Some of these results are doubtful; see the notes after them.", "structure": {"cell": {"a": 4.225, "b": 14.522, "c": 10.556}, "sites": [["Ba", "4c", 0, 0.2656, 0.25], ["Cu", "4c", 0, 0.5277, 0.25], ["Sc", "4a", 0, 0, 0], ["Te", "8f", 0, 0.3652, 0.5535], ["Se", "4c", 0, 0.9393, 0.25]], "relaxed_in": "r²SCAN+rVV10", "starting_structure": "a calculated one from the Open Quantum Materials Database"}, "values": {"host_band_gap_eV": 1.01, "stable_charges": [2, 0], "further_charges_may_be_stable": true, "transition_levels": [{"charges": "+2/0", "above_valence_band_eV": 0.75, "below_conduction_band_eV": 0.27}]}, "ground_state": {"method": "r²SCAN+rVV10", "program": "our DFT code", "energy_above_hull_meV_per_atom": 4, "magnetic_order": "none"}, "notes_on_the_results": {"notes": ["VASP then ran HSE06 on two of the defect's structures and on the perfect cell, with the atoms held. Those are the states that were stable in r²SCAN or might become so, and the hybrid hasn't tested any other charge. The valence-band top is the perfect cell's highest level, moved by HSE06's own step from its k-point to the true top, and the gap of 1.0 eV is HSE06's by our DFT code. These values leave out spin–orbit coupling, which narrows the ground state's gap by 0.14 eV. The step from the perfect cell's highest filled level to the valence-band top is 0.36 eV, by two HSE06 runs in our DFT code on r²SCAN+rVV10's structures: the perfect supercell at its one k-point, and the crystal's own cell on a k-mesh. Having only one k-point shifts that level, usually downwards through the exact exchange, and counting the step from it cancels that error.", "As the Fermi level rises through the gap, the defect's charge goes from +2 to 0. (+2/0) lies 0.75 eV above the valence-band top and 0.27 eV below the conduction-band bottom. It takes more than one electron at once (negative U), and there the charge +1 lies 0.19 eV higher by a hydrogen-like estimate. No negative state was found to be stable in the gap.", "Counting from the valence-band top, the study from r²SCAN+rVV10's energies, in the same gap, has (+2/0) at 0.67 eV.", "At a charge of +2, one Cu atom nearby moves 1.1 Å away from the site, and then has 2 Se at 2.41 Å, 2 Te at 2.53 to 2.79 Å and 2 Sc at 2.88 Å. At a charge of 0, its nearest Cu (at first 2.59 Å away) moves about 0.75 Å inwards, and its 2 nearest Sc (at first 2.93 Å away) move about 0.05 Å inwards.", "No run was made at a negative charge, since the search stops where PBEsol shows no level of the defect's own for more electrons, so such a state isn't ruled out."]}, "run_times": {"this_property": ["Our DFT code, r²SCAN single point, 2 runs (12 atoms): 16 s (48 k-points) and 30 s (144 k-points) on 4 vCPUs (AMD EPYC).", "Our DFT code, r²SCAN single point with band energies (12 atoms, 96 k-points, bands at 99 k-points): 16 s on 16 vCPUs (AMD EPYC).", "Our DFT code, r²SCAN single point with band energies (12 atoms, 96 k-points, bands at 8 k-points): 22 s on 4 vCPUs (AMD EPYC).", "Our DFT code, HSE06 single point with band energies (12 atoms, 81 k-points, bands at 1 k-point): 3.4 min on 16 vCPUs (AMD EPYC).", "Our DFT code, HSE06 single point (12 atoms, 81 k-points): 3.7 min on 16 vCPUs (AMD EPYC).", "Our DFT code, r²SCAN single point with band energies (12 atoms, 81 k-points, bands at 4 k-points): 14 s on 4 vCPUs (Intel Xeon).", "Our DFT code, r²SCAN DFPT Γ-point phonons, permittivity and Born charges with their ground state (12 atoms, 96 k-points, 324-point k-mesh for the density and further k-points of its own for the field's response): 3.1 min on 16 vCPUs (AMD EPYC).", "pydefect, finite-size charge corrections, 6 runs: 2 to 3 s each on 4 vCPUs (AMD EPYC), summing to 17 s.", "Our DFT code, HSE06 single point of the perfect supercell for the step to the valence-band top (48 atoms, 1 k-point): 83 s on 16 vCPUs (Intel Xeon).", "Our DFT code, HSE06 single point with band edges for the step to the valence-band top (12 atoms, 72 k-points): 87 s on 16 vCPUs (Intel Xeon).", "Its runs, timed or not, include those on the perfect crystal, and the semilocal search for the defect's structures."]}}